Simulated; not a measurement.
{"formula": "CsHSO4", "space_group": "P2_1/c", "property": "band gap", "method": {"name": "HSE06, without phonons or spin–orbit coupling, but for the values that name the coupling", "program": "dft"}, "notes": ["Coordinates of k are in the reciprocal axes of the conventional cell."], "structure": {"cell": {"a": 7.634, "b": 8.083, "c": 7.823, "beta": 105.03}, "sites": [["Cs", "4e", 0.2147, 0.1255, 0.1867], ["H", "4e", 0.3562, 0.6486, 0.9892], ["S", "4e", 0.2486, 0.638, 0.2184], ["O", "4e", 0.098, 0.7406, 0.1237], ["O", "4e", 0.1956, 0.0055, 0.8041], ["O", "4e", 0.3408, 0.5616, 0.0767], ["O", "4e", 0.3922, 0.7368, 0.3374]], "relaxed_in": "r²SCAN", "starting_structure": "a calculated one from the Materials Project"}, "values": {"band_gap_eV": 7.34, "gap_type": "direct", "valence_top_at": "Γ", "conduction_bottom_at": "Γ", "least_direct_gap_eV": 7.34, "band_gap_with_spin_orbit_eV": 7.34}, "ground_state": {"method": "r²SCAN", "program": "dft", "energy_above_hull_meV_per_atom": 0, "band_gap_eV": 6.24, "magnetic_order": "none"}, "notes_on_the_results": {"notes": ["The valence bands are as high at the zone-boundary point k = (0.5, 0.5, −0.5), to within 0.01 eV.", "Spin–orbit coupling doesn't change the gap in r²SCAN on this structure, and so is taken not to change HSE06's."], "on_the_method": {"known_error": "In our tests on 19 crystals other than halides to which it gave over 6 eV, HSE06 missed the measured gap, mostly an edge of absorption, by 0.65 eV on average, and was usually too narrow."}}, "run_times": {"this_property": ["HSE06 single point with band energies (28 atoms, 12 k-points, bands at 6 k-points): 19 s on 16 vCPUs (AMD EPYC).", "r²SCAN+SOC single point with band energies (28 atoms, 3×3×3 k-mesh, with a search for the band edges over many further k-points): 23 s on 16 vCPUs (AMD EPYC).", "Together these used 11 vCPU-minutes.", "Of these, the runs added for a study of the band edges with spin–orbit coupling (methods run: r²SCAN+SOC) used 6.1 vCPU-minutes.", "A calculation may also rest on runs that weren't added for it."]}}